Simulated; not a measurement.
{"formula": "TiPdAgAl", "space_group": "F-43m", "property": "band gap", "method": {"name": "HSE06, without phonons or spin–orbit coupling", "program": "dft", "known_error": "In our tests HSE06 closed several narrow gaps, of up to 0.3 eV, and an optical one of 0.75 eV. A zero can also be false where the real crystal has a lower symmetry."}, "values": {"band_gap_eV": 0.0}, "structure": {"cell": {"a": 6.301}, "sites": [["Ti", "4a", 0, 0, 0], ["Pd", "4c", 0.25, 0.25, 0.25], ["Ag", "4d", 0.75, 0.75, 0.75], ["Al", "4b", 0.5, 0.5, 0.5]], "relaxed_in": "r²SCAN", "starting_structure": "a calculated one from the Alexandria database"}, "ground_state": {"method": "r²SCAN", "program": "dft", "energy_above_hull_meV_per_atom": 85, "band_gap_eV": 0.0, "magnetic_order": "none"}, "run_times": {"this_property": ["HSE06 single point with band energies (4 atoms, 6×6×6 k-mesh, bands at 3 k-points): 16 s on 16 vCPUs (Intel Xeon)."]}}